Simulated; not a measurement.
{"formula": "Sr3Pt2O6", "space_group": "C2/c", "property": "surface energy and band edges", "of": {"face": "(1 1 1)", "termination": "Sr, with Sr at 0.20 Å and 2 O at 0.34 Å beneath it as cut"}, "method": {"name": "r²SCAN on a slab, with HSE06 for the band edges that are marked so", "program": "dft", "known_error": "In our tests on ten faces, ionisation energies were on average 0.4 eV off in HSE06 and 0.8 in r²SCAN, and up to 1.1 and 1.7 too low (MgO), and seven faces' affinities 0.3 and 0.4 eV off on average, and up to 0.9 and 1.2; the surface energy is untested."}, "notes": ["The band edges are the crystal's own, and leave out the face's states in the gap.", "The cut breaks 24.1 Sr–O (2.51 to 2.88 Å) bonds per nm², for the two new faces together.", "The slab is bare and stoichiometric. A learned potential (PET-OMat) chose its cut and starting positions, from which r²SCAN relaxed it, with its middle held. A reconstruction may have been missed.", "The values leave out spin–orbit coupling.", "The remaining notes are on the crystal's structure and ground state.", "In our tests on compounds of Rh, Ir, Pd, Pt or Au with oxygen or a halogen, the gap in r²SCAN was typically 30 to 50% narrower than HSE06's, which may itself be too wide."], "structure": {"cell": {"a": 9.511, "b": 9.869, "c": 6.77, "beta": 90.96}, "sites": [["Sr", "4e", 0, 0.5913, 0.25], ["Sr", "8f", 0.1826, 0.075, 0.6258], ["Pt", "4c", 0.25, 0.25, 0], ["Pt", "4e", 0, 0.1804, 0.25], ["O", "8f", 0.054, 0.1737, 0.9585], ["O", "8f", 0.1574, 0.4324, 0.0636], ["O", "8f", 0.2148, 0.1849, 0.28]], "relaxed_in": "r²SCAN", "starting_structure": "a guess, made by putting other elements into another crystal's structure, and relaxing or resizing it with learned potentials", "slab": {"atoms": 110, "thickness_A": 23.9, "surface_cell": {"a": 6.85, "b": 9.69, "gamma": 89.0}}}, "values": {"surface_energy_J_per_m2": 0.89, "ionisation_energy_eV": 2.9, "electron_affinity_eV": 0.65, "ionisation_energy_hse06_eV": 3.72, "electron_affinity_hse06_eV": 0.12, "filled_surface_states_above_valence_top_eV": 0.14, "tensile_surface_stress_averaged_over_directions_N_per_m": 1.0, "outer_atoms_move_out_from_slab_middle_A": {"Sr": -0.27}}, "ground_state": {"method": "r²SCAN", "program": "dft", "energy_above_hull_meV_per_atom": 0, "magnetic_order": "none"}, "run_times": {"this_property": ["The learned potential PET-OMat, first guess at the structure, which DFT may not use (22 atoms): 9 s on 4 vCPUs (AMD EPYC).", "The learned potential PET-OMat, screening and relaxations of candidate slabs, 3 runs (at most 128 atoms): from 67 s (1 face) to 8.8 min (15 faces) on 16 vCPUs, summing to 12 min.", "r²SCAN relaxation in a fixed cell, 9 runs (cell with vacuum): from 31 s (66 atoms, 6 k-points, 5 steps) to 12 min (66 atoms, 36 k-points, 7 steps) on 16 vCPUs (Intel Xeon), summing to 26 min.", "r²SCAN single point, 15 runs: from 18 s (22 atoms, 105 k-points) to 8.1 min (44 atoms, 64 k-points, cell with vacuum) on 16 vCPUs (Intel Xeon), summing to 26 min.", "r²SCAN single point, 3 runs (22 atoms): from 12 s (54 k-points) to 30 s (45 k-points) on 4 vCPUs, summing to 62 s.", "r²SCAN single point with band energies, 4 runs (cell with vacuum): from 1.9 min (110 atoms, 9 k-points, bands at 17 k-points) to 14 min (66 atoms, 64 k-points, bands at 20 k-points) on 16 vCPUs (Intel Xeon), summing to 24 min.", "r²SCAN single point with band energies, 2 runs (22 atoms, bands at 1 k-point): 15 s (3×3×3 k-mesh) and 22 s (32 k-points) on 4 vCPUs (Intel Xeon).", "HSE06 single point with band energies (22 atoms, 32 k-points, bands at 2 k-points): 38 s on 16 vCPUs (AMD EPYC).", "HSE06 single point, 4 runs (cell with vacuum): from 2.1 min (66 atoms, 4 k-points) to 11 min (66 atoms, 6 k-points) on 16 vCPUs (Intel Xeon), summing to 20 min.", "Together these used 29 vCPU-hours.", "These runs were for 4 cuts of its faces together."]}}